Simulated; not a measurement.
{"formula": "U(BH4)4", "space_group": "Cmcm", "property": "magnetic ordering temperature, exchange couplings and magnons", "method": {"name": "r²SCAN+rVV10 fit to collinear orders' energies, with a classical Monte Carlo", "program": "The DFT code and UppASD 6.0.2", "known_error": "Our tests had too few crystals with such spins to give its error."}, "notes": ["These values belong to the calculated collinear order, which may well not be the real one, and another order would have others.", "The couplings are from the energies of collinear orders, with the relaxed crystal held. 14 runs were made, in cells of up to 84 atoms. The k-meshes have 24 to 48 points.", "The Curie–Weiss temperature is much rougher than an ordering temperature, and can have the wrong sign where couplings compete.", "With the same couplings, quantum spins S would have mean-field and Curie–Weiss temperatures (S + 1)/S times as large as these classical ones.", "The remaining notes are on the crystal's structure and ground state.", "A real form can lie above another if it is made at high pressure or temperature. DFT can also misrank two forms, as r²SCAN puts rutile above anatase, and hcp Co above bcc.", "A partly filled 5f shell has several states in r²SCAN, and a calculation can end in one that is up to 0.1 eV per atom above the lowest, with another gap and another ranking of the magnetic orders.", "The ground state's moments on uranium are the spins alone, without the orbital moments that spin–orbit coupling brings. The real moments on uranium, and their order, may be quite different, or they may vanish.", "r²SCAN puts the filled 5f levels of uranium too high and the empty ones too low, so the real gap may be much wider than r²SCAN's.", "r²SCAN+rVV10 can choose the wrong magnetic order, or give one to a crystal that really has none."], "caution": "Some of these results are doubtful; see the notes after them.", "values": {"curie_temperature_K": null}, "structure": {"cell": {"a": 7.883, "b": 7.794, "c": 11.596}, "sites": [["U", "4c", 0, 0.1954, 0.25], ["B", "8f", 0, 0.2648, 0.0392], ["B", "8g", 0.2135, 0.9046, 0.25], ["H", "8f", 0, 0.3014, 0.5606], ["H", "8f", 0, 0.3913, 0.104], ["H", "8g", 0.1375, 0.4531, 0.25], ["H", "8g", 0.2024, 0.7474, 0.25], ["H", "16h", 0.1266, 0.182, 0.0707], ["H", "16h", 0.1475, 0.0405, 0.662]], "relaxed_in": "r²SCAN+rVV10", "starting_structure": "a calculated one from the Materials Project"}, "ground_state": {"method": "r²SCAN+rVV10", "program": "dft", "energy_above_hull_meV_per_atom": 7, "magnetic_order": "ferromagnetic", "kind_of_order_is_decided_in_this_method": false}, "notes_on_the_results": {"notes": ["Because of the f moments of U, none of the figures below is given as a value.", "They are fitted to E = −Σ J e·e over pairs of unit vectors, so a positive J favours parallel spins. There are 5 couplings, out to 7.8 Å, which take in those of longer bonds. The fit misses the energies by 0.00 meV per spin, where those energies span 6.8 meV per spin. The spins are U 2.0 μB, by the orders' net moments. Spin–orbit coupling is left out, and the functional describes the f moments of U badly, so what follows may be far from the truth.", "The chief couplings in meV, each with the first atom's number of such neighbours: U–U +1.70 (4 at 5.54 Å), 0.00 (2 at 6.55 Å), +0.01 (4 at 7.06 Å), 0.00 (2 at 7.49 Å), +0.13 (2 at 7.79 Å).", "All of one atom's couplings add up to: U +7.09 meV.", "In the model this order is stable against every small turn, so no spiral, canting or other order lies lower.", "In a classical Monte Carlo (UppASD) it orders at 13 K, against 27 K in mean field. In one direction its order has next to no stiffness, since its layers or chains are hardly coupled or since couplings cancel, and a lone layer or chain of such spins never quite orders. So the Monte Carlo's figure is only an estimate: the temperature at which the order spreads across the finite sample that was simulated, or across one of its layers. Whether and where the real crystal orders would depend on its anisotropy and on quantum fluctuations, which are left out. The Curie–Weiss temperature is +27 K.", "Magnons, by UppASD's linear spin-wave theory without anisotropy: their band is 14 meV wide, and the stiffness D of ħω = Dq² is 13 meV Å², the geometric mean of three principal values that run from 0.64 to 59. That is an exchange stiffness A of 0.06 pJ/m.", "The remaining notes are on the crystal's structure and ground state.", "The crystal lies 7 meV per atom above another structure of this formula, one from the Materials Project in space group P4_32_12.", "The magnetic order is undecided, since the lowest states are too close to rank with confidence."]}, "run_times": {"this_property": ["r²SCAN+rVV10 single point, 14 runs (spin-polarised): from 22 s (42 atoms, 48 k-points) to 75 s (84 atoms, 32 k-points) on 16 vCPUs (AMD EPYC), summing to 11 min.", "UppASD, classical Heisenberg Monte Carlo temperature scan with the model's ground state and spin waves (2 spins and 14 couplings per cell, supercells of some thousands of spins): 25 s on 16 vCPUs (AMD EPYC).", "Together these used 2.9 vCPU-hours."]}}